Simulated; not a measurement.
{"formula": "Sc6IrO12", "space_group": "R-3", "property": "dielectric response", "method": {"name": "r²SCAN finite displacements for the vibrations and the Born charges, by forces and Berry phases, and HSE06 perturbation theory for the electronic permittivity, at 0 K, in its magnetic order and averaged over that order's domains", "program": "dft", "known_error": "In our tests of this method on magnetic insulators in which HSE06 gave a value, most of them with a U, the electronic permittivity was typically 5% from the measured one (12 crystals, whose mean errors reached 10%), and the static one typically 7% (15, many measured at room temperature, whose mean errors reached 21%), but no tested crystal had a moment on a 4d or 5d metal."}, "notes": ["Perturbation theory here doesn't take r²SCAN with spin, so the electronic permittivity is HSE06's, on the same structure.", "The indices and the reflectance, at normal incidence, hold well below the gap and above the vibrations, and the polarisability is by Clausius and Mossotti's relation. A single permittivity is a mean over directions, and the single index and the reflectance follow from the mean electronic permittivity. The principal indices are listed lowest first, and the birefringence is their spread.", "Tensors have x along a and y in the plane of a and b, and a Born tensor is that of the atom at its site's listed position, with a row for each direction of the field. An element's sites are numbered in the structure's order.", "The listed frequencies are harmonic, at Γ and transverse, with each degenerate set given once. Stability away from Γ wasn't calculated.", "The values leave out spin–orbit coupling.", "The remaining notes are on the crystal's structure and ground state.", "With spin–orbit coupling a gap in r²SCAN is usually too narrow, so it needn't be nearer the real one than the gap without.", "The magnetic orders were compared without spin–orbit coupling, which is strong on Ir, and can change which is lowest.", "r²SCAN can choose the wrong magnetic order, or give one to a crystal that really has none."], "caution": "Some of these results are doubtful; see the notes after them.", "structure": {"cell": {"a": 9.237, "c": 8.721}, "sites": [["Sc", "18f", 0.0343, 0.2498, 0.64], ["Ir", "3a", 0, 0, 0], ["O", "18f", 0.0271, 0.188, 0.8815], ["O", "18f", 0.0252, 0.2177, 0.3953]], "relaxed_in": "r²SCAN", "starting_structure": "a calculated one from the Alexandria database"}, "values": {"static_permittivity": 24.3, "electronic_permittivity": 5.24, "ionic_permittivity": 19.1, "refractive_index": 2.29, "principal_refractive_indices": [2.248, 2.309, 2.309], "birefringence": 0.061, "reflectance_below_the_gap": 0.154, "electronic_polarisability_Å3_per_formula_unit": 30.0, "static_permittivity_tensor": [[25.9, 0, 0], [0, 25.9, 0], [0, 0, 21.1]], "electronic_permittivity_tensor": [[5.33, 0, 0], [0, 5.33, 0], [0, 0, 5.05]], "born_charges_e": [{"site": "Sc", "mean": 4.13, "tensor": [[4.08, 0.41, -0.29], [0.27, 4.25, -0.68], [-0.49, 0.21, 4.06]]}, {"site": "Ir", "mean": 7.29, "tensor": [[7.76, -0.17, 0], [0.17, 7.76, 0], [0, 0, 6.34]]}, {"site": "O1", "mean": -2.59, "tensor": [[-1.97, 0.94, -0.29], [0.88, -3.18, 1.01], [-0.5, 1.39, -2.62]]}, {"site": "O2", "mean": -2.75, "tensor": [[-2.99, -0.34, -0.2], [-0.19, -2.77, 0.06], [0.03, -0.22, -2.49]]}], "infrared_active_frequencies_cm-1": [144, 165, 196, 214, 275, 275, 311, 335, 365, 377, 406, 426, 428, 463, 536, 587, 629, 637], "permittivity_that_each_adds": [3.39, 0.5, 0.03, 3.5, 1.01, 0.85, 1.09, 1.49, 1.91, 1.58, 0.81, 0.06, 0.1, 2.09, 0.09, 0.07, 0.35, 0.14], "other_optical_frequencies_cm-1": [147, 169, 216, 221, 257, 259, 341, 349, 367, 379, 419, 433, 452, 493, 567, 603, 693, 757], "highest_polar_longitudinal_frequency_cm-1": 770}, "ground_state": {"method": "r²SCAN", "program": "dft", "energy_above_hull_meV_per_atom": 4, "magnetic_order": "antiferromagnetic"}, "notes_on_the_results": {"notes": ["Of the 19.1 that the ions add to the mean permittivity, 3.50 comes from the vibration at 214 cm⁻¹ (kinetic energy 53% Sc and 37% O), 3.39 from that at 144 cm⁻¹ (45% Sc, 28% O and 27% Ir) and 2.09 from that at 463 cm⁻¹ (81% O and 18% Sc). The polar vibrations' mean frequency, weighted by what each adds and taken over inverse squares, is 233 cm⁻¹.", "The lowest optical vibration's kinetic energy is 45% Sc, 28% O and 27% Ir, and the highest one's 99% O.", "Where the gap without exact exchange is narrow or closed, as it is here, HSE06's electronic permittivity can be far off.", "The structure's symmetry forbids piezoelectricity.", "A comparison in PBEsol, with a U of 2.5 eV on Ir, on the crystal relaxed again, gave no result. One of its runs stopped before its end. That relaxation, and any run in PBEsol with phonons or Berry phases, count in this record's times, but not in its values.", "The remaining notes are on the crystal's structure and ground state.", "The ground state's band edges weren't searched for again with spin–orbit coupling, so its gap with that may be too wide.", "Without a U, the gap in r²SCAN of a compound with moments on an open d shell can be several times too narrow."]}, "run_times": {"this_property": ["r²SCAN finite-difference Γ-point phonons with their ground state (38 atoms, 60 k-points, spin-polarised): 2.1 h on 16 vCPUs (AMD EPYC).", "r²SCAN single point with Berry-phase polarisation, 58 runs (38 atoms, 108 k-points, spin-polarised): 6.4 to 12 min each on 16 vCPUs, summing to 7.7 h.", "HSE06 single point (38 atoms, 24 k-points, spin-polarised): 13 min on 16 vCPUs (AMD EPYC).", "HSE06 DFPT permittivity and Born charges with their ground state (38 atoms, 24 k-points, spin-polarised): 93 min on 32 vCPUs (AMD EPYC).", "PBEsol+U single point, 3 runs (38 atoms, spin-polarised): from 12 s (24 k-points) to 82 s (128 k-points) on 16 vCPUs, summing to 2.2 min.", "PBEsol+U relaxation (38 atoms, 60 k-points, spin-polarised, 7 steps): 2.9 min on 16 vCPUs (Intel Xeon).", "PBEsol+U single point with band energies, 2 runs (38 atoms, 108 k-points, spin-polarised): 34 s (bands at 29 k-points) and 2.6 min (bands at 175 k-points) on 16 vCPUs.", "PBEsol+U DFPT Γ-point phonons, permittivity and Born charges with their ground state, unfinished (38 atoms, 108 k-points, spin-polarised): 3.8 h on 32 vCPUs (AMD EPYC).", "Together these used 334 vCPU-hours."]}}